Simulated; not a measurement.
{"formula": "KTcO4", "space_group": "I4_1/a", "property": "point defect", "of": {"defect": "F on O's site"}, "method": {"name": "r²SCAN supercell at one k-point, searched from several starting structures in PBEsol, corrected for its size, and set against HSE06's band edges", "program": "VASP 6.6.1, with our DFT code for the band edges and the permittivity, and pydefect 0.10.1 for the correction"}, "notes": ["Charges from +1 to −1 were calculated, in a supercell of 60 atoms whose images lie 10.9 Å apart. There, at one mean-value k-point, away from Γ, VASP relaxed ten defect structures with PBEsol, and then, with r²SCAN, the best at each charge that the defect held. A relaxation stops, often at its first step in the second functional, once it is predicted to gain under 4 meV more in the first or 8 meV in the second, and that gain is counted. One that runs out of steps may have up to 50 meV left. The size correction (after Kumagai and Oba) uses a static permittivity of 4.8 to 5.6 by axis.", "The remaining notes are on the crystal's structure and ground state.", "The gap in r²SCAN is typically 20 to 30% too narrow, by our tests."], "caution": "Some of these results are doubtful; see the notes after them.", "structure": {"origin_choice": 2, "cell": {"a": 5.657, "c": 12.62}, "sites": [["K", "4a", 0, 0.25, 0.125], ["Tc", "4b", 0, 0.25, 0.625], ["O", "16f", 0.1198, 0.0314, 0.7024]], "relaxed_in": "r²SCAN", "starting_structure": "a calculated one from the Materials Project"}, "values": {"host_band_gap_eV": 4.77, "stable_charges": [1, 0], "transition_levels": [{"charges": "+1/0", "above_valence_band_eV": 3.01, "below_conduction_band_eV": 1.76}], "formation_energy_with_fermi_level_at_valence_band_top_eV": {"+1": -1.78, "0": 1.23}, "formation_energy_with_fermi_level_in_mid_gap_eV": 0.6, "growth_for_these_energies": {"favours_the_defect": "most", "chemical_potentials_from_elements_at_0_K_eV": {"F": -2.53, "O": -1.1}, "in_equilibrium_with": ["solid TcO₂ from the Materials Project", "solid K₂TcF₆ from the Materials Project"]}, "unpaired_electrons": {"+1": 0, "0": 1}, "capture_of_a_carrier": {"charge_before": 0, "captures": "hole", "zero_phonon_line_eV": 3.01, "relaxation_energy_eV": 0.85, "mean_phonon_energy_meV": 68, "huang_rhys_factor": 12.5, "classical_barrier_to_nonradiative_capture_eV": 1.37, "emission_peak_if_radiative_eV": 2.16, "emission_width_at_300_K_eV": 0.61}}, "ground_state": {"method": "r²SCAN", "program": "our DFT code", "energy_above_hull_meV_per_atom": 0, "magnetic_order": "none"}, "notes_on_the_results": {"notes": ["Aligned by the mean electrostatic potential, HSE06's valence-band top lies 0.70 eV below r²SCAN's, and its conduction-band bottom 0.35 eV above r²SCAN's, whose gap is 3.72 eV with the supercell's settings. Unless it is said below, a deep level stays put while those edges move, so its depth changes by that edge's shift.", "No negative state was found to be stable in the gap (though the crossing (0/−1) lies only 0.02 eV inside the conduction band).", "At a charge of +1, it has 1 Tc at 1.85 Å, where O had 1 Tc at 1.72 Å. At a charge of 0, with one unpaired electron and 68% of the atoms' spin on one Tc, it has 1 Tc at 1.91 Å and 2 K at 2.70 to 2.78 Å, where O had 1 Tc at 1.72 Å and 2 K at 2.78 to 2.85 Å, and lies 0.3 Å off the site.", "At a charge of −1 it or the atoms near it can rearrange, but the best such structure that was found misses being stable by 0.02 eV where it comes nearest: it has 1 Tc at 2.03 Å and 1 K at 2.72 Å, where O had 1 Tc at 1.72 Å and 1 K at 2.85 Å, and lies 0.4 Å off the site, and 2 O atoms have moved 0.7 to 0.9 Å off their sites.", "At a charge of 0 the defect can capture a hole from the valence-band top, which frees 3.01 eV. The atoms then move, by 3.7 amu^½ Å in mass-weighted distance, and give 0.85 eV to phonons, so the emission peaks at 2.16 eV. Of that relaxation, 0.32 eV is the correction for the cell's size, mostly for the ions' polarisation beyond it. The motion and its forces are only those within the cell. By the forces that set off that motion, the phonons' mean energy is 68 meV, and so the Huang–Rhys factor is 13. That makes the band 0.57 eV wide at half its height in the cold, and 0.61 eV at 300 K. The two states' parabolas cross 1.4 eV up, which is the classical barrier to capture without light. Any error in HSE06's gap passes into these energies. Stiff modes rule the phonons' mean energy, so the Huang–Rhys factor is a lower bound. The hole is taken from its band's edge, though by this method it first traps itself in this crystal, by 0.72 eV, which would lower the zero-phonon line by as much. In our tests in GaN, this method's emission peaks were 0.15 to 0.9 eV too low.", "These numbers aren't settled, and are only for information. With the Fermi level at the valence-band top, the formation energy came out at 6.02 eV at a charge of −1.", "F₂ and O₂ are taken as no richer than at 1000 K and 1 bar, and all else is at 0 K. With the Fermi level less than 1.78 eV above the valence-band top its energy is below zero, so it would form until it had pushed the Fermi level back.", "Only the nearest neighbours are listed, so longer bonds may be left out. HSE06 often makes so wide a gap too narrow, by a few tenths of an eV or, in the widest, by over 2 eV, so levels may lie further from one edge or both than is given, and one just inside the true gap may be missed. The edges' error also passes into the formation energies of charged states, and of those with a shallow or localised carrier.", "The remaining notes are on the crystal's structure and ground state.", "Learned potentials relaxed some other structures of this formula and put them higher, and DFT didn't calculate them, so one may still be lower."], "on_the_method": {"known_error": "Twenty donors' levels were 0.15 eV from measured ones on average, but the seven deeper than 0.1 eV were 0.4 off and the worst 1.4; formation energies were 0.5 eV off for Schottky and Frenkel pairs, nearly all in halides, and a like calculation of neutral oxygen vacancies was 0.8 eV off."}}, "run_times": {"this_property": ["Our DFT code, r²SCAN single point (12 atoms, 4×4×4 k-mesh): 7 s on 4 vCPUs (AMD EPYC).", "Our DFT code, HSE06 single point (12 atoms, 32 k-points): 39 s on 16 vCPUs (AMD EPYC).", "Our DFT code, r²SCAN single point with band energies (12 atoms, 5×5×5 k-mesh, bands at 4 k-points): 7 s on 4 vCPUs (AMD EPYC).", "Our DFT code, r²SCAN DFPT Γ-point phonons, permittivity and Born charges with their ground state (12 atoms, 4×4×4 k-mesh, further k-points of its own for the field's response): 20 s on 16 vCPUs (AMD EPYC).", "pydefect, finite-size charge corrections, 11 runs: 2 to 3 s each on 4 vCPUs, summing to 27 s.", "Its runs, timed or not, include those on the perfect crystal, and any on an element, but not those behind its hull of competing phases."]}}